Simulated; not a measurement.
{"formula": "K2YPuO4", "space_group": "P2/m", "property": "relaxed structure and formation energy", "method": {"name": "r²SCAN", "program": "dft", "known_error": "On compounds of Pa to Cm in our tests, with or without rVV10, it missed over 50 measured formation enthalpies by 0.07 to 0.08 eV per atom and 147 volumes by 2.2% on average."}, "notes": ["A learned potential took the relaxation's first steps, and DFT finished it. No distortion of lower symmetry was looked for, except any that an order of spins or orbitals brings, so the crystal may be unstable against one.", "The values with spin–orbit coupling rest on a further run, with no atom moved and the spins started along c. All the others leave it out. With Pa to Cm we haven't tested the coupling's effect on the formation energy against measurement, and it can differ much between functionals and between programs.", "The hull is built from a list of measured and predicted phases of these elements, in the same method. Most of those were relaxed by a learned potential and then loosely by DFT, which in a few left the potential's cell as it was.", "In our tests the cohesive energies of 22 transition metals missed by 0.4 eV per atom on average, and a compound carries its elements' errors in proportion.", "In our tests the cohesive energies of Th to Cm missed by up to 1 eV per atom.", "The density takes Pu's mass number as 244.", "A label such as K1 counts that element's sites, in the structure's order.", "The formation energy is relative to bcc K, hcp Y (ferromagnetic in r²SCAN, unlike the real metal; the moments lower that metal by about 40 meV per Y atom), distorted δ-Pu (not its usual form, antiferromagnetic in r²SCAN, unlike the real metal) and O₂ molecules.", "Our list of phases has no other structure of this formula, so none was compared.", "A partly filled 5f shell has several states in r²SCAN, and a calculation can end in one that is up to 0.1 eV per atom above the lowest, with another gap and another ranking of the magnetic orders.", "The moments on plutonium are the spins alone, without the orbital moment, which opposes the spin and is usually as large or larger. The real moments on plutonium, and their order, may be quite different, or they may vanish. With five 5f electrons plutonium's real moment is about 1 μB at most, and with six it is zero, so a larger spin here doesn't mean a larger real moment.", "Plutonium has no stable isotope, so this crystal is radioactive.", "Its gap is called direct or indirect in the zone of the magnetic cell, which is 4 times as large as the crystal's primitive cell and folds its bands. r²SCAN puts the filled 5f levels of plutonium too high and the empty ones too low, so the real gap may be much wider than r²SCAN's, as it was by 1.5 to 2 eV in our tests of three dioxides.", "With spin–orbit coupling a gap in r²SCAN is usually too narrow, so it needn't be nearer the real one than the gap without.", "r²SCAN can choose the wrong magnetic order, or give one to a crystal that really has none."], "caution": "Some of these results are doubtful; see the notes after them.", "values": {"formation_energy_eV_per_atom": -2.863, "energy_above_hull_meV_per_atom": 5, "cohesive_energy_eV_per_atom": 5.42, "band_gap_eV": 0.96, "gap_is_direct": false, "least_direct_gap_eV": 0.99, "density_g_per_cm3": 5.91, "volume_Å3_per_atom": 16.69, "magnetic_order": "antiferromagnetic", "kind_of_order_is_decided_in_this_method": true, "net_moment_μB_per_formula_unit": 0.0, "formation_energy_with_spin_orbit_eV_per_atom": -2.854, "band_gap_with_spin_orbit_eV": 0.84, "dimensions_of_bonding": 3, "is_polar": false, "nearest_neighbours_Å": {"Y–O": 2.31, "Pu–O": 2.37, "K–O": 2.78}, "neighbours": {"K1": "6 O (4 at 2.78 and 2 at 2.79 Å) [KO₆ octahedron, angles 77 to 103°]", "K2": "6 O (4 at 2.82 and 2 at 2.85 Å) [KO₆ octahedron, angles 77 to 103°]", "Y": "6 O (2 at 2.31 and 4 at 2.32 Å) [YO₆ octahedron, angles 82 to 98°]", "Pu": "6 O (4 at 2.37 and 2 at 2.39 Å) [PuO₆ octahedron, angles 81 to 99°]", "O1": "2 Y at 2.32 Å, 1 Pu at 2.39 Å and 3 K (1 at 2.79 and 2 at 2.82 Å)", "O2": "1 Y at 2.31 Å, 2 Pu at 2.37 Å and 3 K (2 at 2.78 and 1 at 2.85 Å)"}, "shortest_distances_of_other_pairs_Å": {"K–K": 3.51, "Y–Y": 3.51, "Pu–Pu": 3.51, "Y–Pu": 3.54, "K–Y": 3.71, "K–Pu": 3.71}, "lowest_mixture_of_other_formulas": [{"formula": "KPuO2", "space_group": "R-3m", "share_of_atoms": 0.5, "formation_energy_eV_per_atom": -2.72, "structure_is_from": "Alexandria"}, {"formula": "KYO2", "space_group": "R-3m", "share_of_atoms": 0.5, "formation_energy_eV_per_atom": -3.015, "structure_is_from": "the Materials Project"}], "energy_above_that_mixture_meV_per_atom": 5}, "structure": {"cell": {"a": 6.14, "b": 3.509, "c": 6.527, "beta": 108.29}, "sites": [["K", "1a", 0, 0, 0], ["K", "1e", 0.5, 0.5, 0], ["Y", "1f", 0, 0.5, 0.5], ["Pu", "1g", 0.5, 0, 0.5], ["O", "2m", 0.2221, 0, 0.6877], ["O", "2n", 0.2612, 0.5, 0.3107]], "relaxed_in": "r²SCAN", "before_relaxation": {"source": "a calculated one from the Alexandria database", "space_group": "P2/m", "cell": {"a": 6.13, "b": 3.539, "c": 6.591, "beta": 108.08}, "sites": [["K", "1a", 0, 0, 0], ["K", "1e", 0.5, 0.5, 0], ["Y", "1f", 0, 0.5, 0.5], ["Pu", "1g", 0.5, 0, 0.5], ["O", "2m", 0.2243, 0, 0.6875], ["O", "2n", 0.2681, 0.5, 0.3135]]}}, "notes_on_the_results": {"notes": ["Through its 6 O, Y shares edges with 2 Y and 4 Pu. Through its 6 O, Pu shares edges with 4 Y and 2 Pu. That count leaves out K.", "Its band edges weren't searched for again with spin–orbit coupling, so its gap with that may be too wide."]}, "run_times": {"relaxation_and_ground_state": ["The learned potential PET-OMat, first guess at the structure, which DFT may not use (8 atoms): 10 s on 4 vCPUs (Intel Xeon).", "r²SCAN single point, 14 runs (spin-polarised): from 23 s (8 atoms, 100 k-points, light settings) to 55 s (16 atoms, 50 k-points, light settings) on 4 vCPUs (Intel Xeon), summing to 7.2 min.", "r²SCAN single point, 8 runs (spin-polarised): from 21 s (8 atoms, 288 k-points) to 2.8 min (32 atoms, 80 k-points) on 16 vCPUs (Intel Xeon), summing to 6.9 min.", "r²SCAN relaxation, 2 runs (spin-polarised): 89 s (8 atoms, 140 k-points, 6 steps) and 5.2 min (32 atoms, 36 k-points, 7 steps) on 16 vCPUs (Intel Xeon).", "r²SCAN single point with band energies, 3 runs (32 atoms, spin-polarised): from 74 s (24 k-points, bands at 11 k-points) to 5.7 min (80 k-points, bands at 97 k-points) on 16 vCPUs (Intel Xeon), summing to 11 min.", "r²SCAN+SOC single point with band energies (32 atoms, 24 k-points, bands at 11 k-points): 9.8 min on 16 vCPUs (Intel Xeon).", "Together these used 9.5 vCPU-hours."]}}